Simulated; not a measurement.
{"formula": "La6SeS5", "space_group": "C2/m", "property": "relaxed structure and formation energy", "method": {"name": "r²SCAN+rVV10", "program": "dft", "known_error": "On compounds with a large volume per atom in our tests, it missed measured formation enthalpies by 0.06 eV per atom and volumes by 1.7% on average. Its competing phases and elements may have used one too. Put on one zero, their energies agreed within 0.13 meV per atom in nine of ten, but about one magnetic run in fifty ended in another state."}, "notes": ["A learned potential took the relaxation's first steps, and DFT finished it. No distortion of lower symmetry was looked for, except any that an order of spins or orbitals brings, so the crystal may be unstable against one.", "The hull is built from a list of measured and predicted phases of these elements, in the same method. Most of those were relaxed by a learned potential and then loosely by DFT, which in a few left the potential's cell as it was.", "The states at the Fermi level are averaged over about 0.1 eV.", "A label such as La1 counts that element's sites, in the structure's order.", "The formation energy is relative to double hcp La, trigonal Se and orthorhombic S₈.", "Our list of phases has no other structure of this formula, so none was compared."], "values": {"formation_energy_eV_per_atom": -2.43, "energy_above_hull_meV_per_atom": 4, "cohesive_energy_eV_per_atom": 6.05, "band_gap_eV": 0.0, "states_at_fermi_level_per_eV_per_atom": 0.58, "unenhanced_sommerfeld_coefficient_mJ_per_K2_per_mol_of_atoms": 1.36, "density_g_per_cm3": 5.77, "volume_Å3_per_atom": 25.71, "magnetic_order": "none", "dimensions_of_bonding": 3, "is_polar": false, "nearest_neighbours_Å": {"La–S": 2.89, "La–Se": 3.02}, "neighbours": {"La1": "5 S (1 at 2.89, 2 at 2.92 and 2 at 2.96 Å) and 1 Se at 3.02 Å [LaS₅Se octahedron]", "La2": "5 S at 2.91 to 2.96 Å and 1 Se at 3.02 Å [LaS₅Se octahedron]", "Se": "6 La at 3.02 Å", "S1": "6 La (2 at 2.89 and 4 at 2.94 Å)", "S2": "6 La at 2.96 Å", "S3": "6 La (2 at 2.91, 2 at 2.92 and 2 at 2.95 Å)"}, "lowest_mixture_of_other_formulas": [{"formula": "LaS", "space_group": "Fm-3m", "share_of_atoms": 0.833, "formation_energy_eV_per_atom": -2.466, "structure_is_from": "the Materials Project"}, {"formula": "LaSe", "space_group": "Fm-3m", "share_of_atoms": 0.167, "formation_energy_eV_per_atom": -2.274, "structure_is_from": "the Materials Project"}], "energy_above_that_mixture_meV_per_atom": 4}, "structure": {"cell": {"a": 7.23, "b": 12.52, "c": 7.232, "beta": 109.51}, "sites": [["La", "4i", 0.2549, 0, 0.7437], ["La", "8j", 0.2439, 0.3298, 0.7425], ["Se", "2a", 0, 0, 0], ["S", "2d", 0, 0.5, 0.5], ["S", "4g", 0, 0.3331, 0], ["S", "4h", 0, 0.1637, 0.5]], "relaxed_in": "r²SCAN+rVV10", "before_relaxation": {"source": "a calculated one from the Alexandria database", "space_group": "C2/m", "cell": {"a": 7.242, "b": 12.559, "c": 7.25, "beta": 109.55}, "sites": [["La", "4i", 0.2553, 0, 0.7446], ["La", "8j", 0.2445, 0.3297, 0.7438], ["Se", "2a", 0, 0, 0], ["S", "2d", 0, 0.5, 0.5], ["S", "4g", 0, 0.3332, 0], ["S", "4h", 0, 0.1639, 0.5]]}}, "notes_on_the_results": {"notes": ["Through its 1 Se and 5 S, each La shares edges with 12 La, and corners with 6 La (La–S/Se–La 177 to 180°).", "The relaxed crystal is itself among the listed phases, one from Alexandria.", "No lower state came from starting with parallel or opposed spins."]}, "run_times": {"relaxation_and_ground_state": ["The learned potential PET-MAD, first guess at the structure, which DFT may not use (12 atoms): 10 s on 4 vCPUs (Intel Xeon).", "r²SCAN+rVV10 single point, 2 runs (12 atoms): 15 s (96 k-points, light settings) and 30 s (36 k-points, spin-polarised) on 4 vCPUs (AMD EPYC).", "r²SCAN+rVV10 single point, 9 runs: from 10 s to 18 s (both of those: 12 atoms, 96 k-points, spin-polarised, light settings) on 16 vCPUs (AMD EPYC), summing to 2.1 min.", "r²SCAN+rVV10 relaxation (12 atoms, 5×5×5 k-mesh, 4 steps): 14 s on 16 vCPUs (AMD EPYC).", "r²SCAN+rVV10 single point with band energies (12 atoms, 160 k-points, bands at 241 k-points): 25 s on 16 vCPUs (AMD EPYC).", "Together these used 48 vCPU-minutes."]}}